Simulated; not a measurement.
{"formula": "BaSrAg2Te2F2", "space_group": "P4mm", "property": "point defect", "of": {"defect": "Te vacancy", "site": ["Te", "1a", 0, 0, 0.8091]}, "method": {"name": "r²SCAN supercell at one k-point, searched from several starting structures in PBEsol, corrected for its size, and set against HSE06's band edges", "program": "VASP 6.6.1, with our DFT code for the band edges and the permittivity, and pydefect 0.10.1 for the correction", "known_error": "Seven anion vacancies' levels were 0.6 eV from measured ones on average; formation energies were 0.5 eV off for Schottky and Frenkel pairs, nearly all in halides, and a like calculation of neutral oxygen vacancies was 0.8 eV off."}, "notes": ["F₂ is taken as no richer than at 1000 K and 1 bar, and all else is at 0 K.", "The remaining notes are on the crystal's structure and ground state.", "r²SCAN puts Cu's and Ag's filled d levels too high, so such a compound's gap is typically 0.6 to 1.1 eV too narrow, and can close.", "With spin–orbit coupling a gap in r²SCAN is usually too narrow, so it needn't be nearer the real one than the gap without."], "caution": "Some of these results are doubtful; see the notes after them.", "values": {"host_band_gap_eV": 2.29, "stable_charges": [2, 0, -1, -2], "further_charges_may_be_stable": true, "transition_levels": [{"charges": "+2/0", "above_valence_band_eV": 0.54, "below_conduction_band_eV": 1.75}, {"charges": "0/-1", "above_valence_band_eV": 1.99, "below_conduction_band_eV": 0.3}, {"charges": "-1/-2", "above_valence_band_eV": 2.15, "below_conduction_band_eV": 0.13}], "formation_energy_with_fermi_level_at_valence_band_top_eV": {"+2": 0.91, "+1": 1.51, "0": 1.99, "-1": 3.98, "-2": 6.13, "-3": 8.53, "-4": 11.58}, "formation_energy_with_fermi_level_in_mid_gap_eV": 1.99, "growth_for_these_energies": {"favours_the_defect": "most", "chemical_potentials_from_elements_at_0_K_eV": {"Te": -0.44}, "in_equilibrium_with": ["the phases into which the crystal would decompose, in its place", "elemental Ag", "solid SrAgTeF from the Materials Project", "solid SrF₂ from the Materials Project", "solid SrTe from the Materials Project"]}, "opposite_growth": {"chemical_potentials_from_elements_at_0_K_eV": {"Te": 0.0}, "in_equilibrium_with": ["the phases into which the crystal would decompose, in its place", "elemental Te"], "adds_to_formation_energy_eV": 0.44}, "unpaired_electrons": {"+2": 0, "0": 0, "-1": 1, "-2": 0}, "capture_of_a_carrier": {"charge_before": 2, "captures": "electron", "zero_phonon_line_eV": 1.68, "relaxation_energy_eV": 1.07, "mean_phonon_energy_meV": 6, "huang_rhys_factor": 170.4, "classical_barrier_to_nonradiative_capture_eV": 0.09, "emission_peak_if_radiative_eV": 0.62, "emission_width_at_300_K_eV": 0.55}}, "structure": {"cell": {"a": 4.439, "c": 9.715}, "sites": [["Ag", "2c", 0.5, 0, 0], ["Ba", "1a", 0, 0, 0.3634], ["Sr", "1b", 0.5, 0.5, 0.6436], ["Te", "1a", 0, 0, 0.8091], ["Te", "1b", 0.5, 0.5, 0.1925], ["F", "2c", 0.5, 0, 0.5159]], "relaxed_in": "r²SCAN", "starting_structure": "a calculated one from the Open Quantum Materials Database"}, "ground_state": {"method": "r²SCAN", "program": "our DFT code", "energy_above_hull_meV_per_atom": 7, "magnetic_order": "none"}, "notes_on_the_results": {"notes": ["Charges from +2 to −4 were calculated, in a supercell of 48 atoms whose images lie 9.9 Å apart. There, at one mean-value k-point, away from Γ, VASP relaxed 21 defect structures with PBEsol, and then, with r²SCAN, the best at each charge that the defect held. A relaxation stops, often at its first step in the second functional, once it is predicted to gain under 4 meV more in the first or 8 meV in the second, and that gain is counted. One that runs out of steps may have up to 50 meV left. The size correction (after Kumagai and Oba) uses a static permittivity of 13.2 to 13.9 by axis. Of two sites it is on the one that is lowest at a charge of +2, by 0.25 eV in PBEsol. Its other charges were started only there, and on another site its levels may differ.", "Aligned by the mean electrostatic potential, HSE06's valence-band top lies 0.32 eV below r²SCAN's, and its conduction-band bottom 0.07 eV above r²SCAN's, whose gap is 1.90 eV with the supercell's settings. These values leave out spin–orbit coupling, which narrows the ground state's gap by 0.20 eV. Unless it is said below, a deep level stays put while those edges move, so its depth changes by that edge's shift.", "The level (+2/0) takes more than one electron at once, but there the charge +1 lies 0.07 eV higher, so near that a negative U isn't shown.", "At a charge of +2, its 4 nearest Ag (at first 2.89 Å away) move about 0.55 Å outwards, and its 4 nearest Sr (at first 3.53 Å away) move about 0.1 Å outwards. At a charge of 0, its 4 nearest Ag (at first 2.89 Å away) move by up to 0.1 Å outwards and 0.9 Å inwards, and its 4 nearest Sr (at first 3.53 Å away) move about 0.05 Å outwards. At a charge of −1, with one unpaired electron and 56% of the atoms' spin on four Ag, one Ag atom nearby moves 1.3 Å towards the site, and then has 3 Ag at 2.76 Å, 1 Te at 2.94 Å and 2 Sr at 3.44 Å, while one other Ag atom moves 1.3 Å towards the site. At a charge of −2, one Ag atom nearby moves 1.6 Å towards the site, and then has 3 Ag at 2.75 to 2.93 Å, 3 Te at 2.77 to 3.01 Å and 1 Sr at 3.16 Å, while 2 other Ag atoms move 1.2 to 1.6 Å towards the site.", "These energies put the crystal 7 meV per atom above its competing phases of other formulas, which is within the functional's error, so it is taken as level with them, which narrows the chemical potentials' range or fixes them.", "At a charge of +2 the defect can capture an electron from the conduction-band bottom, which frees 1.68 eV. The atoms then move, by 16.0 amu^½ Å in mass-weighted distance, and give 1.07 eV to phonons, so the emission peaks at 0.62 eV. Of that relaxation, 0.19 eV is the correction for the cell's size, mostly for the ions' polarisation beyond it. The motion and its forces are only those within the cell. By the forces that set off that motion, the phonons' mean energy is 6 meV, and so the Huang–Rhys factor is 170. That makes the band 0.19 eV wide at half its height in the cold, and 0.55 eV at 300 K. The two states' parabolas cross 0.09 eV up, which is the classical barrier to capture without light. Any error in HSE06's gap passes into these energies. This capture is at the level (+2/+1), 0.60 eV above the valence-band top and 1.68 eV below the conduction-band bottom. That isn't among the levels above, since the state at a charge of +1 misses being stable by 0.07 eV where it comes nearest. In that state, with one unpaired electron, its 4 nearest Ag (at first 2.89 Å away) move about 0.15 Å inwards, and its 4 nearest Sr (at first 3.53 Å away) move about 0.05 Å outwards. Stiff modes rule the phonons' mean energy, so the Huang–Rhys factor is a lower bound. In our tests in GaN, this method's emission peaks were 0.15 to 0.9 eV too low.", "That near the conduction-band bottom, and at so high a charge, (−1/−2) may not lie in the gap at all, given the error of the correction for the cell's size.", "The size correction reaches 3.2 eV, so the energy at a charge of −3 and −4 is less sure. The charge −1 is stable by only 0.08 eV, which is within this method's error, so it may not be stable at all. Only the nearest neighbours are listed, so longer bonds may be left out."]}, "run_times": {"this_property": ["Our DFT code, r²SCAN single point (8 atoms, 75 k-points): 8 s on 4 vCPUs (AMD EPYC).", "Our DFT code, HSE06 single point with band energies (8 atoms, 75 k-points, bands at 1 k-point): 39 s on 16 vCPUs (AMD EPYC).", "Our DFT code, r²SCAN single point with band energies (8 atoms, 147 k-points, bands at 4 k-points): 11 s on 4 vCPUs (AMD EPYC).", "Our DFT code, r²SCAN DFPT Γ-point phonons, permittivity and Born charges with their ground state (8 atoms, 72 k-points, 200-point k-mesh for the density and further k-points of its own for the field's response): 34 s on 16 vCPUs (AMD EPYC).", "pydefect, finite-size charge corrections, 26 runs: 2 to 3 s each on 4 vCPUs, summing to 63 s.", "Its runs, timed or not, include those on the perfect crystal, and any on an element, but not those behind its hull of competing phases."]}}